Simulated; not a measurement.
{"formula": "V2Os2Al", "space_group": "I4/mmm", "property": "relaxed structure and formation energy", "method": {"name": "r²SCAN", "program": "our DFT code", "known_error": "On alloys and other crystals with few anions or none in our tests, it missed measured formation enthalpies by 0.05 eV per atom and volumes by 1.5% on average. Its competing phases and elements may have used any of our builds. Put on one zero, their energies agreed within 0.13 meV per atom in nine of ten, but about one magnetic run in fifty ended in another state."}, "notes": ["A learned potential took the relaxation's first steps, and DFT finished it. No distortion of lower symmetry was looked for, except any that an order of spins or orbitals brings, so the crystal may be unstable against one.", "The values with spin–orbit coupling rest on a further run, with no atom moved. All the others leave it out. In our tests on six compounds, our DFT code and VASP differed by 0.01 eV per atom on average in the coupling's effect on the formation energy.", "The hull is built from a list of measured and predicted phases of these elements, in the same method. Most of those were relaxed by a learned potential and then loosely by DFT, which in a few left the potential's cell as it was.", "In our tests the cohesive energies of 22 transition metals missed by 0.4 eV per atom on average, and a compound carries its elements' errors in proportion.", "The states at the Fermi level are averaged over about 0.1 eV.", "The formation energy is relative to bcc V, hcp Os and fcc Al.", "Our list of phases has no other structure of this formula, so none was compared."], "structure": {"cell": {"a": 2.977, "c": 15.144}, "sites": [["V", "4e", 0, 0, 0.1984], ["Os", "4e", 0, 0, 0.396], ["Al", "2a", 0, 0, 0]], "relaxed_in": "r²SCAN", "before_relaxation": {"source": "a guess, made by putting other elements into another crystal's structure, and relaxing or resizing it with learned potentials", "space_group": "I4/mmm", "cell": {"a": 2.983, "c": 15.106}, "sites": [["V", "4e", 0, 0, 0.1981], ["Os", "4e", 0, 0, 0.3964], ["Al", "2a", 0, 0, 0]]}}, "values": {"formation_energy_eV_per_atom": -0.57, "energy_above_hull_meV_per_atom": 0, "cohesive_energy_eV_per_atom": 6.41, "band_gap_eV": 0.0, "states_at_fermi_level_per_eV_per_atom": 0.27, "unenhanced_sommerfeld_coefficient_mJ_per_K2_per_mol_of_atoms": 0.64, "density_g_per_cm3": 12.6, "volume_Å3_per_atom": 13.42, "magnetic_order": "none", "formation_energy_with_spin_orbit_eV_per_atom": -0.556, "band_gap_with_spin_orbit_eV": 0.0, "states_at_fermi_level_with_spin_orbit_per_eV_per_atom": 0.29, "dimensions_of_bonding": 3, "is_polar": false, "nearest_neighbours_Å": {"V–Os": 2.54, "Os–Al": 2.63}, "neighbours": {"V": "5 Os (4 at 2.54 and 1 at 2.99 Å), 8 V (4 at 2.62 and 4 at 2.98 Å) and 1 Al at 3.00 Å", "Os": "5 V (4 at 2.54 and 1 at 2.99 Å), 4 Al at 2.63 Å and 5 Os (4 at 2.98 and 1 at 3.15 Å)", "Al": "8 Os at 2.63 Å, 4 Al at 2.98 Å and 2 V at 3.00 Å"}, "lowest_mixture_of_other_formulas": [{"formula": "Os2VAl", "space_group": "Fm-3m", "share_of_atoms": 0.571, "formation_energy_eV_per_atom": -0.575, "structure_is_from": "the Materials Project"}, {"formula": "V3Os", "space_group": "Fm-3m", "share_of_atoms": 0.343, "formation_energy_eV_per_atom": -0.416, "structure_is_from": "the Materials Project"}, {"formula": "OsAl2", "space_group": "I4/mmm", "share_of_atoms": 0.086, "formation_energy_eV_per_atom": -0.632, "structure_is_from": "the Materials Project"}], "energy_above_that_mixture_meV_per_atom": -45}, "notes_on_the_results": {"notes": ["The relaxed crystal is itself among the listed phases, one built by analogy with a form of V₂Tc₂Al.", "No lower state came from starting with parallel spins."]}, "run_times": {"relaxation_and_ground_state": ["The learned potential PET-OMat, first guess at the structure, which DFT may not use (5 atoms): 10 s on 4 vCPUs (AMD EPYC).", "Our DFT code, r²SCAN single point, 5 runs (5 atoms): from 3 s (576 k-points, light settings) to 10 s (1,600 k-points) on 4 vCPUs, summing to 39 s.", "Our DFT code, r²SCAN relaxation (5 atoms, 675 k-points, 6 steps): 12 s on 4 vCPUs (Intel Xeon).", "Our DFT code, r²SCAN single point with band energies (5 atoms, 675 k-points, bands at 292 k-points): 5 s on 4 vCPUs (AMD EPYC).", "Our DFT code, r²SCAN single point with density of states (5 atoms, 288 k-points, 2,304-point k-mesh for the density of states): 5 s on 4 vCPUs (AMD EPYC).", "Our DFT code, r²SCAN+SOC single point with density of states (5 atoms, 288 k-points, 2,304-point k-mesh for the density of states): 6 s on 16 vCPUs (AMD EPYC).", "Together these used 6.3 vCPU-minutes."]}}